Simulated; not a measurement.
{"formula": "C8H7IO2Ru", "space_group": "P-1", "property": "Mössbauer parameters", "of": {"nucleus": "99Ru"}, "method": {"name": "r²SCAN+rVV10", "program": "dft", "known_error": "In our tests its isomer shifts missed 11 measured ones by 0.06 mm/s on average, of a range of 1.9."}, "notes": ["The parameters are for atoms at rest. Velocities are for the γ ray of 89.4 keV. The coupling is eQVzz, for the excited level's tabulated quadrupole moment Q of +231 mb (Stone, IAEA, INDC(NDS)-0833, 2021).", "The isomer shift is against Ru metal, from the density at the nucleus by a straight line that is fitted to the measured shifts of 11 sites. Four of those are complex ions, which we calculated in salts of our own choice. We haven't compared this nucleus's calculated couplings with measured ones.", "Spin–orbit coupling is left out, which can move the gradients at and beside I. In our tests it moved some heavy elements' by next to nothing, and Bi's in Bi₂Se₃ by over half.", "The remaining notes are on the crystal's structure and ground state.", "In a crystal of molecules, the gap in r²SCAN+rVV10 was typically 35 to 45% narrower than by G₀W₀ in our tests."], "values": {"sites": {"Ru": {"isomer_shift_mm_per_s": -0.25, "quadrupole_coupling_mm_per_s": 0.82, "Vzz_1e21_V_per_m2": 10.6, "asymmetry": 0.66, "Vzz_axis": "at 62° to its shortest bond (to C)"}}}, "structure": {"cell": {"a": 6.808, "b": 7.354, "c": 9.906, "alpha": 93.11, "beta": 95.58, "gamma": 107.79}, "sites": [["Ru", "2i", 0.0298, 0.2257, 0.23], ["H", "2i", 0.1656, 0.7961, 0.2979], ["H", "2i", 0.1628, 0.8984, 0.4643], ["H", "2i", 0.2667, 0.2803, 0.5088], ["H", "2i", 0.3272, 0.0541, 0.1051], ["H", "2i", 0.3534, 0.5751, 0.3477], ["H", "2i", 0.3861, 0.4322, 0.0978], ["H", "2i", 0.4005, 0.8931, 0.4076], ["C", "2i", 0.0972, 0.7247, 0.9331], ["C", "2i", 0.1297, 0.6629, 0.6716], ["C", "2i", 0.2491, 0.9108, 0.3763], ["C", "2i", 0.2836, 0.1024, 0.3244], ["C", "2i", 0.2903, 0.2716, 0.4026], ["C", "2i", 0.3204, 0.1512, 0.1888], ["C", "2i", 0.333, 0.427, 0.317], ["C", "2i", 0.3543, 0.3516, 0.1855], ["O", "2i", 0.1758, 0.6906, 0.0323], ["O", "2i", 0.2136, 0.5856, 0.6046], ["I", "2i", 0.2593, 0.1285, 0.7932]], "relaxed_in": "r²SCAN+rVV10", "starting_structure": "a measured one from the Crystallography Open Database"}, "ground_state": {"method": "r²SCAN+rVV10", "program": "dft", "energy_above_hull_meV_per_atom": 166, "magnetic_order": "none"}, "notes_on_the_results": {"notes": ["By Löwdin's projections, Ru's d orbitals hold 7.03 electrons, and dxy + dx²−y² − (dxz + dyz)/2 − dz² is +0.24, with z along the axis of Vzz. These counts move charge from anions to cations, so they compare only between sites with like neighbours, and to about 0.03 electron. A positive imbalance makes Vzz more positive, but uneven p orbitals, which aren't counted, often outweigh it."]}, "run_times": {"this_property": ["r²SCAN+rVV10 single point with electric field gradients (38 atoms, 90 k-points): 20 s on 16 vCPUs (AMD EPYC).", "r²SCAN+rVV10 single point (38 atoms, 90 k-points): 26 s on 16 vCPUs (AMD EPYC).", "Together these used 12 vCPU-minutes."]}}